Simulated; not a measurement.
{"formula": "CaZr3Rh4", "space_group": "R-3m", "property": "relaxed structure and formation energy", "method": {"name": "r²SCAN", "program": "dft", "known_error": "On alloys and other crystals with few anions or none in our tests, it missed measured formation enthalpies by 0.05 eV per atom and volumes by 1.5% on average. Its competing phases and elements may have used any of our builds. Put on one zero, their energies agreed within 0.13 meV per atom in nine of ten, but about one magnetic run in fifty ended in another state."}, "notes": ["A learned potential took the relaxation's first steps, and DFT finished it. No distortion of lower symmetry was looked for, except any that an order of spins or orbitals brings, so the crystal may be unstable against one.", "The hull is built from a list of measured and predicted phases of these elements, in the same method. Most of those were relaxed by a learned potential and then loosely by DFT, which in a few left the potential's cell as it was.", "In our tests the cohesive energies of 22 transition metals missed by 0.4 eV per atom on average, and a compound carries its elements' errors in proportion.", "The states at the Fermi level are averaged over about 0.1 eV.", "A label such as Zr1 counts that element's sites, in the structure's order.", "The formation energy is relative to fcc Ca, ω-Zr (lower in r²SCAN than its usual form) and fcc Rh.", "Our list of phases has no other structure of this formula, so none was compared."], "values": {"formation_energy_eV_per_atom": -0.736, "energy_above_hull_meV_per_atom": 61, "cohesive_energy_eV_per_atom": 5.85, "band_gap_eV": 0.0, "states_at_fermi_level_per_eV_per_atom": 0.65, "unenhanced_sommerfeld_coefficient_mJ_per_K2_per_mol_of_atoms": 1.53, "density_g_per_cm3": 8.24, "volume_Å3_per_atom": 18.27, "magnetic_order": "none", "dimensions_of_bonding": 3, "is_polar": false, "nearest_neighbours_Å": {"Zr–Rh": 2.65, "Ca–Rh": 2.96}, "neighbours": {"Ca": "8 Rh (6 at 2.96 and 2 at 3.10 Å) and 6 Zr at 3.31 Å", "Zr1": "8 Rh (2 at 2.65 and 6 at 2.80 Å) and 6 Zr at 3.33 Å", "Zr2": "8 Rh at 2.77 to 3.19 Å, 3 Ca at 3.31 Å and 3 Zr at 3.33 Å", "Rh1": "7 Zr (1 at 2.78, 3 at 2.80 and 3 at 2.92 Å), 1 Ca at 3.10 Å and 6 Rh (3 at 3.13 and 3 at 3.26 Å)", "Rh2": "5 Zr (1 at 2.65, 3 at 2.77 and 1 at 3.19 Å), 3 Ca at 2.96 Å and 3 Rh at 3.26 Å"}, "lowest_mixture_of_other_formulas": [{"formula": "ZrRh", "space_group": "Pnma", "share_of_atoms": 0.5, "formation_energy_eV_per_atom": -0.871, "structure_is_from": "the Materials Project"}, {"formula": "CaZrRh2", "space_group": "P4/mmm", "share_of_atoms": 0.5, "formation_energy_eV_per_atom": -0.724, "structure_is_from": "Alexandria"}], "energy_above_that_mixture_meV_per_atom": 61}, "structure": {"cell": {"a": 4.649, "c": 23.433}, "sites": [["Ca", "3a", 0, 0, 0], ["Zr", "3b", 0, 0, 0.5], ["Zr", "6c", 0, 0, 0.2507], ["Rh", "6c", 0, 0, 0.1322], ["Rh", "6c", 0, 0, 0.3867]], "relaxed_in": "r²SCAN", "before_relaxation": {"source": "a calculated one from the Alexandria database", "space_group": "R-3m", "cell": {"a": 4.699, "c": 23.248}, "sites": [["Ca", "3a", 0, 0, 0], ["Zr", "3b", 0, 0, 0.5], ["Zr", "6c", 0, 0, 0.2511], ["Rh", "6c", 0, 0, 0.1323], ["Rh", "6c", 0, 0, 0.383]]}}, "notes_on_the_results": {"notes": ["No lower state came from starting with parallel or opposed spins."]}, "run_times": {"relaxation_and_ground_state": ["The learned potential PET-MAD, first guess at the structure, which DFT may not use (8 atoms): 9 s on 4 vCPUs (AMD EPYC).", "r²SCAN single point, 11 runs: from 7 s (8 atoms, 64 k-points, spin-polarised) to 23 s (16 atoms, 128 k-points, spin-polarised, light settings) on 4 vCPUs (AMD EPYC), summing to 2.4 min.", "r²SCAN relaxation (8 atoms, 256 k-points, 6 steps): 19 s on 4 vCPUs (AMD EPYC).", "r²SCAN single point with band energies (8 atoms, 338 k-points, bands at 154 k-points): 16 s on 4 vCPUs (AMD EPYC).", "Together these used 13 vCPU-minutes."]}}